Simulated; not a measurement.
{"formula": "LaAlGeO5", "space_group": "C2/c", "property": "refractive index and optical absorption", "method": {"name": "r²SCAN by independent particles, moved to HSE06's gap, without excitons, local fields, phonons or spin–orbit coupling", "program": "dft", "known_error": "In our tests on 54 crystals with direct gaps over 1.2 eV, it missed the refractive index measured below the gap by 3% on average, while Abbe numbers were about a quarter too high, and absorption near the edge was often only half the measured."}, "notes": ["r²SCAN misplaces the f levels of La, so the transitions from or to them are unreliable.", "The remaining notes are on the crystal's structure and ground state.", "The gap in r²SCAN is typically 20 to 30% too narrow, by our tests."], "values": {"refractive_index_at_long_wavelengths": 1.87, "electronic_permittivity": 3.48, "refractive_index_at_589_nm": 1.89, "refractive_index_at_589_nm_by_polarisation": {"at 21° from a": 1.85, "at 42° from c": 1.9, "along b": 1.93}, "birefringence_at_long_wavelengths": 0.081, "birefringence_at_589_nm": 0.085, "abbe_number": 51, "onset_of_direct_absorption_at_1_per_μm_eV": 5.78, "onset_above_band_gap_eV": 0.29, "onset_of_direct_absorption_at_10_per_μm_eV": 6.4, "direct_absorption_at_589_nm_per_μm": 0, "efficiency_of_an_ideal_solar_cell_0.5_μm_thick_by_direct_absorption_percent": 0.0}, "structure": {"cell": {"a": 6.677, "b": 8.913, "c": 6.894, "beta": 110.81}, "sites": [["La", "4e", 0, 0.3269, 0.25], ["Al", "4a", 0, 0, 0], ["Ge", "4e", 0, 0.6869, 0.25], ["O", "4e", 0, 0.0649, 0.25], ["O", "8f", 0.1052, 0.1992, 0.602], ["O", "8f", 0.1866, 0.4305, 0.9308]], "relaxed_in": "r²SCAN", "starting_structure": "a calculated one from the Alexandria database"}, "ground_state": {"method": "r²SCAN", "program": "dft", "energy_above_hull_meV_per_atom": 28, "magnetic_order": "none"}, "notes_on_the_results": {"notes": ["Every transition is moved up by 1.07 eV, which makes the least direct gap 5.50 eV, as in HSE06. That is also its band gap, to within 0.02 eV.", "The transition across r²SCAN's least direct gap, at Γ, is forbidden or nearly so: its Kane energy 2|p|²/m is under 0.01 eV. The first transition at that point whose mean Kane energy is 1 eV or more lies 0.22 eV higher.", "Some polarisation reaches 1 per μm at 5.72 eV, and at 6.27 eV all of them do, a spread of 0.55 eV. The first polarisation lies at 35° from a and the last at 14° from c, 90° apart.", "Up to 13 eV, the mean ε₂, smoothed, has peaks of 3.3 at 7.8 eV, 4.1 at 9.3 eV and 4.1 at 10.5 eV.", "The onsets share the error of HSE06's gap. In our tests on crystals other than halides to which it gave 4 to 6 eV, HSE06 missed 14 measured band gaps by 0.4 eV on average, nearly always too narrow, and 28 edges of absorption by as much, either way."]}, "run_times": {"this_property": ["HSE06 single point with band energies (16 atoms, 30 k-points, bands at 5 k-points): 15 s on 16 vCPUs (AMD EPYC).", "r²SCAN single point with independent-particle optics, 2 runs (16 atoms, 100 k-points): 22 s (1 k-point for the optics, 51 empty bands) and 6.0 min (68 empty bands) on 4 vCPUs (AMD EPYC).", "Together these used 29 vCPU-minutes."]}}